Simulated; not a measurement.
{"material": "amorphous SiO₂/largely crystalline HfO₂ with an oxide layer of 50% V and 50% Zr", "family": "dipole layers between amorphous silica and largely crystalline hafnia", "design": {"dopant": "V", "codopant": "Zr", "share": 50}, "added_cations_1e14_per_cm2": {"V": 3.63, "Zr": 3.63}, "method": "Learned potentials made this structure. NEP89 quenched the two films, and PET-MAD relaxed them, and then, with every mass set to 25 u, melted the middle of the stack at 5000 K, held it at 3200 K for 4.5 ps, cooled it to 1400 K in 9 ps and then to 100 K, and relaxed it. r²SCAN at 500 eV (PAW, Γ point, dipole correction) then relaxed it for up to 12 steps, towards 0.12 eV/Å. Atoms tagged 0 stayed where the potentials put them, and those tagged 2 moved as one body. The undoped stacks' and crystalline oxides' values were calculated beforehand in the DFT code, with the same PAW files. A threshold shift is the vacuum step of a blank, which is the same stack with a layer of HfO₂, less this stack's.", "check_against_measurements": "This method missed its check: for six elements, differences between mean shifts were 0.32 V off, where 0.25 was allowed and predicting no change gives 0.44. That supports a large change's direction, and not its size. The other quantities are unchecked. No measured shift was compared for V. No measured shift was compared for Zr.", "limits": "There is no silicon channel, gate metal or fixed charge, and the layer was put at the interface by hand. The potentials have no explicit long-range electrostatics. PET-MAD's energies favour large dipoles more than r²SCAN's do, so it probably exaggerates differences between layers. The slab's free faces can set its gap. The melt's height is fixed by an assumed volume for each oxide, which the added thickness mostly repeats.", "note": "This is one small glass. Its step scatters from glass to glass by 0.6 to 1.2 V, depending on the layer, so only the mean of many is a prediction. A state's shares are as the DFT code divides it among the atoms, and another division would give other shares.", "zero_of_the_shifts": "The blank only adds HfO₂ to HfO₂, which should shift nothing, yet its vacuum step lies 0.26 ± 0.05 V from that of the stack with no layer, for an unknown cause. So the zero of these shifts is unsure by about that much, and those from the blank were mostly more negative than the measured ones. This layer's mean shift is negative from the blank and positive from the stack with no layer, so the calculation doesn't show which way it moves a threshold.", "threshold_shift_of_all_cells_V": {"mean": -0.211, "standard_error": 0.069, "cells": 127, "mean_from_the_stack_with_no_layer": 0.052}, "r2SCAN": {"vacuum_step_hafnia_less_silica_eV": -0.575, "slab_gap_eV": 2.016, "highest_filled_state_shares": {"Si": 0.0, "O": 0.95, "Hf": 0.04, "Zr": 0.0, "V": 0.0}, "lowest_empty_state_shares": {"Si": 0.02, "O": 0.29, "Hf": 0.0, "Zr": 0.01, "V": 0.68}, "threshold_shift_V": -0.666, "largest_force_left_eV_per_angstrom": 0.113, "dopants": {"V": {"effective_coordination_number": 4.18, "oxygen_bond_angstrom": 1.745, "share_of_its_oxygens_on_Si": 0.22, "share_of_its_oxygens_on_Hf": 0.56}, "Zr": {"effective_coordination_number": 4.34, "oxygen_bond_angstrom": 2.027, "share_of_its_oxygens_on_Si": 0.12, "share_of_its_oxygens_on_Hf": 0.56}}, "Si_O_Si_bridges": 44, "oxygens_on_one_Si": 8, "O_O_bonds": 0}, "structure_from_the_learned_potentials": {"cell_angstrom": [10.5, 10.5, 30.0], "elements": "Si Si O O O O Si Si O Si Si Si O O Si O O O O O Si Si Si O Si Si O O Si Si O Si O O O O O Si Si O O O O O O O O O O O Si O Si O O O Si O O O Si O O O O O O O O Si Si O O O O O Hf Hf Hf O O O Hf O O O O O Hf O Hf O Hf O O O O Hf O O Hf O Hf Hf Hf O O Hf Hf O Hf O O O O O Hf O O O O O Hf Hf Hf O Hf O Hf O O O O O O Hf O O O O O Hf O Hf Zr O O V O O O O O O O O Zr Zr V Zr O V O O O O O V O O", "tags": "11101110100010000010101010011111000100001110011001001010010111100110010111211111121212222121212112221222111211222212111221212112221111222222112111111111111111111111111111", "positions_angstrom": [[3.192, 0.907, 14.299], [8.223, 0.954, 9.394], [1.849, 5.653, 9.71], [2.651, 1.291, 7.416], [3.594, 9.369, 11.235], [0.065, 9.056, 11.92], [4.218, 8.855, 12.603], [8.625, 1.405, 6.307], [8.448, 7.565, 12.624], [2.862, 2.906, 7.347], [1.826, 6.92, 8.7], [10.411, 3.842, 6.257], [2.869, 5.2, 13.885], [6.499, 3.457, 7.58], [7.624, 4.631, 7.624], [4.256, 3.054, 6.426], [7.015, 5.874, 6.801], [8.949, 10.359, 5.884], [5.803, 8.532, 12.511], [7.37, 8.236, 5.759], [0.172, 0.046, 11.218], [3.783, 0.12, 7.454], [2.679, 4.353, 10.203], [3.461, 9.398, 6.423], [7.345, 8.631, 12.054], [7.291, 8.768, 8.965], [8.755, 1.414, 7.95], [0.145, 6.256, 12.534], [9.892, 4.793, 12.598], [7.954, 3.899, 10.457], [0.358, 1.302, 12.23], [3.842, 5.796, 12.751], [2.096, 7.242, 5.554], [6.136, 8.044, 8.075], [7.091, 1.838, 5.821], [5.482, 5.8, 13.105], [9.135, 4.276, 7.17], [0.604, 6.722, 6.041], [6.324, 7.329, 6.611], [3.176, 3.6, 8.805], [4.136, 1.484, 15.477], [1.758, 0.456, 14.868], [7.78, 2.343, 10.085], [7.843, 4.937, 9.188], [9.776, 2.42, 5.675], [7.415, 8.225, 10.47], [1.713, 8.267, 9.562], [1.421, 3.504, 6.84], [3.222, 7.095, 7.877], [9.376, 4.263, 11.155], [3.409, 7.758, 6.398], [8.639, 8.682, 8.006], [10.051, 7.786, 12.823], [4.869, 7.239, 5.89], [3.518, 7.392, 12.736], [10.0, 7.893, 5.776], [8.78, 8.806, 6.357], [1.504, 0.142, 10.294], [7.026, 10.352, 9.213], [7.526, 5.672, 16.603], [1.382, 2.56, 12.439], [4.947, 9.364, 16.545], [1.804, 3.256, 11.022], [5.224, 0.85, 7.23], [3.758, 9.966, 8.915], [0.462, 3.723, 13.205], [3.738, 4.993, 11.306], [0.204, 5.249, 5.42], [0.657, 6.54, 7.658], [2.637, 9.541, 9.985], [5.748, 2.313, 6.708], [9.377, 0.262, 10.284], [0.88, 5.942, 20.858], [3.506, 0.838, 18.786], [7.909, 2.496, 24.574], [9.931, 9.051, 17.127], [2.314, 2.477, 19.342], [4.792, 4.272, 20.442], [5.018, 7.782, 20.397], [0.97, 4.17, 18.991], [6.454, 7.201, 18.961], [2.659, 6.0, 24.568], [10.136, 7.673, 20.393], [10.35, 2.499, 24.517], [0.887, 9.501, 20.922], [7.911, 5.994, 24.569], [2.652, 9.5, 24.572], [10.304, 7.751, 22.56], [9.055, 7.748, 24.147], [6.45, 2.689, 17.136], [6.468, 9.496, 23.047], [8.929, 2.433, 20.512], [9.056, 0.745, 24.149], [6.235, 2.603, 20.797], [7.582, 4.242, 22.757], [3.699, 6.011, 20.57], [6.102, 0.904, 18.845], [3.802, 0.747, 24.147], [5.054, 0.746, 22.562], [7.584, 0.743, 22.761], [0.901, 9.432, 15.643], [5.055, 7.745, 22.56], [3.802, 7.749, 24.144], [3.805, 4.248, 24.149], [10.126, 0.81, 20.46], [1.129, 7.709, 19.097], [8.53, 4.397, 19.008], [1.219, 6.001, 23.041], [3.766, 7.841, 16.724], [3.49, 4.11, 18.807], [6.469, 5.995, 23.046], [7.583, 7.747, 22.759], [5.054, 4.246, 22.564], [10.306, 0.747, 22.561], [3.682, 7.735, 18.739], [10.351, 6.0, 24.514], [2.231, 5.892, 19.094], [8.803, 1.103, 18.345], [0.952, 2.494, 20.934], [2.332, 7.751, 22.753], [2.334, 0.75, 22.756], [0.995, 0.79, 19.013], [6.468, 2.493, 23.047], [7.334, 2.595, 19.039], [1.216, 9.5, 23.042], [8.954, 7.033, 18.665], [4.892, 0.664, 20.417], [10.347, 9.5, 24.516], [1.219, 2.499, 23.044], [2.657, 2.5, 24.573], [6.283, 3.805, 14.577], [6.943, 0.557, 15.335], [2.184, 9.339, 17.194], [0.046, 8.023, 14.343], [5.093, 9.496, 24.514], [9.056, 4.244, 24.144], [5.099, 2.496, 24.521], [5.101, 6.0, 24.52], [7.904, 9.496, 24.58], [2.333, 4.249, 22.757], [6.258, 5.933, 20.963], [10.036, 4.232, 20.428], [10.305, 4.245, 22.558], [2.216, 9.548, 19.187], [5.497, 0.73, 16.778], [9.084, 9.512, 19.921], [9.59, 0.027, 14.972], [8.053, 10.039, 14.565], [6.834, 3.993, 11.672], [7.349, 9.362, 17.68], [8.794, 6.045, 20.84], [2.239, 6.096, 17.028], [10.215, 5.972, 15.914], [6.151, 4.554, 18.875], [7.856, 10.028, 12.742], [4.77, 6.16, 16.259], [8.827, 7.142, 16.568], [5.932, 4.646, 16.683], [8.765, 9.89, 18.184], [1.554, 6.152, 15.173], [7.878, 8.471, 15.193], [7.544, 5.96, 19.493], [3.693, 2.477, 20.782], [3.918, 10.059, 13.651], [2.386, 7.952, 15.165], [6.148, 9.466, 20.935], [2.74, 2.06, 13.191], [6.786, 4.673, 13.282], [3.693, 9.465, 20.571], [8.526, 4.967, 13.512]]}, "structure_after_r2SCAN": {"cell_angstrom": [10.5, 10.5, 30.0], "elements": "Si Si O O O O Si Si O Si Si Si O O Si O O O O O Si Si Si O Si Si O O Si Si O Si O O O O O Si Si O O O O O O O O O O O Si O Si O O O Si O O O Si O O O O O O O O Si Si O O O O O Hf Hf Hf O O O Hf O O O O O Hf O Hf O Hf O O O O Hf O O Hf O Hf Hf Hf O O Hf Hf O Hf O O O O O Hf O O O O O Hf Hf Hf O Hf O Hf O O O O O O Hf O O O O O Hf O Hf Zr O O V O O O O O O O O Zr Zr V Zr O V O O O O O V O O", "tags": "11101110100010000010101010011111000100001110011001001010010111100110010111211111121212222121212112221222111211222212111221212112221111222222112111111111111111111111111111", "positions_angstrom": [[3.148, 0.804, 14.265], [8.232, 0.939, 9.391], [1.857, 5.658, 9.714], [2.651, 1.291, 7.416], [3.619, 9.254, 11.19], [0.067, 9.007, 11.878], [4.225, 8.776, 12.577], [8.625, 1.405, 6.307], [8.45, 7.469, 12.542], [2.862, 2.906, 7.347], [1.826, 6.92, 8.7], [10.411, 3.842, 6.257], [2.853, 5.08, 13.794], [6.499, 3.457, 7.58], [7.624, 4.631, 7.624], [4.256, 3.054, 6.426], [7.015, 5.874, 6.801], [8.949, 10.359, 5.884], [5.812, 8.459, 12.492], [7.37, 8.236, 5.759], [0.172, 0.015, 11.21], [3.783, 0.12, 7.454], [2.674, 4.343, 10.199], [3.461, 9.398, 6.423], [7.345, 8.553, 12.024], [7.291, 8.768, 8.965], [8.755, 1.414, 7.95], [0.128, 6.176, 12.422], [9.869, 4.725, 12.558], [7.94, 3.873, 10.434], [0.313, 1.283, 12.214], [3.848, 5.73, 12.721], [2.096, 7.242, 5.554], [6.136, 8.044, 8.075], [7.091, 1.838, 5.821], [5.477, 5.744, 13.119], [9.135, 4.276, 7.17], [0.604, 6.722, 6.041], [6.324, 7.329, 6.611], [3.176, 3.6, 8.805], [4.083, 1.383, 15.447], [1.74, 0.286, 14.832], [7.761, 2.318, 10.072], [7.843, 4.937, 9.188], [9.776, 2.42, 5.675], [7.41, 8.184, 10.44], [1.682, 8.287, 9.518], [1.421, 3.504, 6.84], [3.222, 7.095, 7.877], [9.378, 4.166, 11.122], [3.409, 7.758, 6.398], [8.639, 8.682, 8.006], [10.05, 7.704, 12.737], [4.869, 7.239, 5.89], [3.527, 7.319, 12.721], [10.0, 7.893, 5.776], [8.78, 8.806, 6.357], [1.541, 0.138, 10.339], [7.026, 10.352, 9.213], [7.39, 5.481, 16.457], [1.359, 2.526, 12.428], [4.854, 9.146, 16.402], [1.796, 3.253, 11.028], [5.224, 0.85, 7.23], [3.758, 9.966, 8.915], [0.445, 3.684, 13.212], [3.775, 4.958, 11.262], [0.204, 5.249, 5.42], [0.657, 6.54, 7.658], [2.641, 9.522, 9.98], [5.748, 2.313, 6.708], [9.402, 0.231, 10.242], [0.738, 5.657, 20.737], [3.397, 0.551, 18.706], [7.767, 2.208, 24.457], [9.851, 8.805, 17.044], [2.203, 2.196, 19.231], [4.666, 3.996, 20.327], [4.907, 7.512, 20.294], [0.851, 3.896, 18.881], [6.356, 6.922, 18.851], [2.517, 5.713, 24.451], [10.01, 7.397, 20.28], [10.209, 2.211, 24.4], [0.751, 9.226, 20.81], [7.769, 5.707, 24.452], [2.51, 9.212, 24.455], [10.162, 7.464, 22.443], [8.913, 7.46, 24.03], [6.387, 2.447, 17.026], [6.326, 9.208, 22.93], [8.804, 2.152, 20.38], [8.914, 0.457, 24.032], [6.106, 2.329, 20.678], [7.44, 3.955, 22.64], [3.573, 5.73, 20.446], [6.004, 0.636, 18.735], [3.661, 0.459, 24.03], [4.913, 0.458, 22.445], [7.442, 0.456, 22.644], [0.86, 9.258, 15.588], [4.913, 7.457, 22.443], [3.661, 7.461, 24.027], [3.663, 3.96, 24.032], [10.011, 0.535, 20.348], [1.024, 7.431, 19.008], [8.417, 4.131, 18.887], [1.077, 5.713, 22.924], [3.697, 7.613, 16.646], [3.38, 3.824, 18.687], [6.327, 5.707, 22.929], [7.441, 7.459, 22.642], [4.913, 3.958, 22.447], [10.164, 0.459, 22.444], [3.595, 7.499, 18.653], [10.21, 5.712, 24.397], [2.105, 5.61, 18.989], [8.685, 0.835, 18.208], [0.819, 2.216, 20.812], [2.191, 7.464, 22.636], [2.192, 0.462, 22.639], [0.876, 0.507, 18.902], [6.326, 2.205, 22.93], [7.228, 2.324, 18.937], [1.074, 9.213, 22.925], [8.856, 6.754, 18.555], [4.775, 0.388, 20.309], [10.205, 9.213, 24.4], [1.078, 2.212, 22.927], [2.516, 2.212, 24.456], [6.232, 3.617, 14.441], [6.882, 0.374, 15.255], [2.102, 9.084, 17.13], [0.028, 7.902, 14.254], [4.952, 9.208, 24.398], [8.914, 3.957, 24.028], [4.958, 2.208, 24.404], [4.959, 5.712, 24.403], [7.762, 9.208, 24.463], [2.192, 3.961, 22.64], [6.132, 5.646, 20.843], [9.919, 3.953, 20.312], [10.164, 3.958, 22.442], [2.106, 9.265, 19.122], [5.431, 0.498, 16.69], [8.96, 9.242, 19.809], [9.568, -0.102, 14.97], [8.045, 9.902, 14.512], [6.802, 4.004, 11.617], [7.252, 9.074, 17.553], [8.652, 5.773, 20.735], [2.123, 5.864, 16.937], [10.109, 5.805, 15.747], [6.043, 4.297, 18.76], [7.882, 9.946, 12.688], [4.649, 5.905, 16.204], [8.719, 6.925, 16.463], [5.828, 4.395, 16.587], [8.659, 9.627, 18.077], [1.482, 5.959, 15.082], [7.862, 8.31, 15.063], [7.428, 5.682, 19.379], [3.559, 2.206, 20.676], [3.909, 10.0, 13.585], [2.329, 7.752, 15.087], [6.035, 9.184, 20.801], [2.692, 1.978, 13.183], [6.765, 4.6, 13.252], [3.572, 9.192, 20.506], [8.507, 4.884, 13.473]]}, "run_times": ["melt and quench of 2 cells with the learned potential PET-MAD, 64 runs (170 atoms): 2,926 to 6,431 s each on 4 vCPUs (AMD EPYC, Intel Xeon).", "r²SCAN relaxation, 128 runs (170 atoms): 110 to 1,240 s each on 16 vCPUs (AMD EPYC, Intel Xeon).", "HSE06 single point, 3 runs (170 atoms): 637 to 2,384 s each on 16 vCPUs (AMD EPYC, Intel Xeon)."]}